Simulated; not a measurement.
{"formula": "TlPbYF6", "space_group": "P4_2nm", "property": "orbital make-up of the electronic states", "method": {"name": "r²SCAN, with Löwdin's projections of the states", "program": "our DFT code", "known_error": "In our tests on 61 crystals, our DFT code and VASP agreed within 0.05 eV on a centre and 1 point on a share nine times in ten, but another choice of orbitals often changes a share by 10 to 60% of itself, and typically moves a centre by 0.1 eV, or by 0.3 for an early metal's d and 0.7 for a metal's p."}, "notes": ["Our DFT code projects the states on free atoms' orbitals, made orthogonal by Löwdin's method, and our own script averages over energy, so counts and shares are approximate.", "A shell's centre is the mean energy of the middle 80% of its filled states, over all its element's atoms, and its marks are the means around their 10% and 90% points. Its count includes its share of the bonds, so a formally empty shell has one too.", "What a shell has below the lowest energy that is counted, as in the 2s bands of N, O and F, is left out, so its count can be short.", "Energies are from the valence-band top, and states are counted down to −12 eV, or −17 for Tl 6s and Pb 6s. A shell may have gaps between its marks, so its centre is a mean and needn't be a level. Weight in a distant band can pull a mark far out, and the centre too.", "The shares of the highest filled and the lowest empty state are means over any states that are degenerate with them. Those within 0.3 eV can differ, since a flatter band nearby can outweigh that state.", "The rest of the states lies in shells that aren't named, such as most elements' outer s, or in no orbital, as between the atoms. Most metals' empty p shells aren't projected on, so their neighbours' counts and shares take in part of that weight.", "The d shell of Y is wide enough to take in part of the neighbours' states, so its weight in the filled states can be too high.", "These states are calculated without spin–orbit coupling, which would split Pb 6p and Tl 6p.", "The remaining notes are on the crystal's structure and ground state.", "The gap of a halide in r²SCAN is typically 25 to 35% too narrow, by our tests.", "With spin–orbit coupling a gap in r²SCAN is usually too narrow, so it needn't be nearer the real one than the gap without."], "structure": {"cell": {"a": 5.609, "c": 11.591}, "sites": [["Tl", "2a", 0, 0, 0], ["Pb", "2a", 0, 0, 0.3299], ["Y", "2a", 0, 0, 0.6662], ["F", "4c", 0.1691, 0.1691, 0.5178], ["F", "4c", 0.1979, 0.1979, 0.7967], ["F", "4c", 0.2246, 0.2246, 0.1856]], "relaxed_in": "r²SCAN", "starting_structure": "a calculated one from the Alexandria database"}, "values": {"filled_shells": {"Tl 6s": {"electrons_per_atom": 1.9, "centre_eV": -1.88, "lower_mark_eV": -4.4, "upper_mark_eV": -0.2}, "Tl 6p": {"electrons_per_atom": 0.4, "centre_eV": -3.02, "lower_mark_eV": -4.4, "upper_mark_eV": -2.0}, "Pb 6s": {"electrons_per_atom": 1.9, "centre_eV": -4.69, "lower_mark_eV": -6.5, "upper_mark_eV": -0.6}, "Pb 6p": {"electrons_per_atom": 0.6, "centre_eV": -3.53, "lower_mark_eV": -4.1, "upper_mark_eV": -2.5}, "Y 4d": {"electrons_per_atom": 1.0, "centre_eV": -3.35, "lower_mark_eV": -4.2, "upper_mark_eV": -2.1}, "F 2p": {"electrons_per_atom": 5.6, "centre_eV": -2.78, "lower_mark_eV": -3.9, "upper_mark_eV": -1.8}}, "shares_within_0.3_eV_of_the_valence_band_top_percent": {"Tl 6s": 45, "F 2p": 45, "Pb 6s": 7, "Y 4d": 1, "Pb 6p": 1, "the rest": 2}, "shares_within_0.3_eV_of_the_conduction_band_bottom_percent": {"Pb 6p": 41, "Tl 6p": 38, "F 2p": 7, "Y 4d": 2, "the rest": 11}, "shares_of_the_highest_filled_state_percent": {"F 2p": 48, "Tl 6s": 34, "Pb 6s": 16, "the rest": 1}, "shares_of_the_lowest_empty_state_percent": {"Tl 6p": 40, "Pb 6p": 39, "F 2p": 6, "the rest": 15}}, "ground_state": {"method": "r²SCAN", "program": "our DFT code", "energy_above_hull_meV_per_atom": 112, "magnetic_order": "none"}, "run_times": {"this_property": ["Our DFT code, r²SCAN single point with density of states (18 atoms, 75 k-points, 500-point k-mesh for the density of states): 44 s on 16 vCPUs (Intel Xeon)."]}}